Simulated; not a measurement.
{"formula": "LuSF", "space_group": "R-3m", "property": "large polarons", "method": {"name": "r²SCAN, by Fröhlich's model and Feynman's solution of it, from the band masses, the Born charges and the vibrations at Γ", "program": "dft", "known_error": "In our tests on six simple semiconductors and halides, the electrons' coupling lay within 20% of the value that follows from measurements in five (listed by Devreese, arXiv:cond-mat/0004497) and was half of it in CuCl (whose measured phonon we took from memory), and holes, edges of d or f bands and compounds of Pb, Bi or Po weren't tested."}, "notes": ["Masses are in electron masses, at the polar phonons' energy from each band edge, and α is the Fröhlich coupling. The model leaves out short-range forces, which can trap a carrier whatever its α.", "Here k is in the reciprocal vectors of the cell that is given.", "The remaining notes are on the crystal's structure and ground state.", "A real form can lie above another if it is made at high pressure or temperature. DFT can also misrank two forms, as r²SCAN puts rutile above anatase, and hcp Co above bcc.", "The gap in r²SCAN is typically 20 to 30% too narrow, by our tests."], "caution": "The crystal's structure or ground state is in some doubt; see the notes after the results.", "structure": {"cell": {"a": 3.913, "c": 24.841}, "sites": [["Lu", "3a", 0, 0, 0], ["Lu", "3b", 0, 0, 0.5], ["S", "6c", 0, 0, 0.1088], ["F", "6c", 0, 0, 0.3189]], "relaxed_in": "r²SCAN", "starting_structure": "a measured one from the Crystallography Open Database"}, "values": {"electron_frohlich_coupling": 2.06, "electron_polaron_binding_meV": 86, "electron_polaron_mass_m_e": 0.88, "hole_frohlich_coupling": 2.23, "hole_polaron_binding_meV": 94, "hole_polaron_mass_m_e": 1.2, "mean_longitudinal_polar_phonon_meV": 41}, "ground_state": {"method": "r²SCAN", "program": "dft", "energy_above_hull_meV_per_atom": 22, "magnetic_order": "none"}, "notes_on_the_results": {"notes": ["ε∞ is 4.60 and ε₀ is 13.6, and 1/ε∞ − 1/ε₀, as a mean over directions, is 0.143. The longitudinal polar modes that screen most lie between 36 and 44 meV.", "Electrons, at the zone-boundary point k = (0, 0.5, 1): the conductivity mass is 0.56, and α uses ⟨√m⟩² = 0.61. Summed over the polar modes, α is 2.06, and with a mean phonon of 41 meV the length √(ħ/2mω) is 12.3 Å. The polaron is bound by 86.3 meV, and its mass is 0.88. With the band's anisotropy, the coupling is taken to add to the polaron's mass as α = 2.32 would in a round band. By direction and band, the masses run from about 0.33 to 1.4 or more, so one mass stands for them only roughly.", "Holes, at Γ: the conductivity mass is 0.76, and α uses ⟨√m⟩² = 0.73, over 2 bands. Summed over the polar modes, α is 2.23, and with a mean phonon of 41 meV the length √(ħ/2mω) is 11.3 Å. The polaron is bound by 94.0 meV, and its mass is 1.2. With the band's anisotropy, the coupling is taken to add to the polaron's mass as α = 2.46 would in a round band. The bands' mixing, which is left out, would make the polaron heavier. By direction and band, the masses run from about 0.27 to 1.8 or more, so one mass stands for them only roughly.", "The remaining notes are on the crystal's structure and ground state.", "The crystal lies 22 meV per atom above another structure of this formula, one from our own calculations in space group Pnma."]}, "run_times": {"this_property": ["r²SCAN DFPT Γ-point phonons, permittivity and Born charges with their ground state (6 atoms, 100 k-points, further k-points of its own for the field's response): 58 s on 4 vCPUs (AMD EPYC).", "r²SCAN single point with band energies, 2 runs (6 atoms, 100 k-points): 9 s (bands at 56 k-points) and 10 s (bands at 98 k-points) on 4 vCPUs (AMD EPYC).", "Together these used 5.1 vCPU-minutes."]}}